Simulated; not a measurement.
{"formula": "YAuSb2", "space_group": "P4/nmm", "property": "Mössbauer parameters", "of": {"nucleus": "197Au"}, "method": {"name": "r²SCAN", "program": "dft", "known_error": "Those of linear gold(I) were 11 to 38% too small, and those of square-planar gold(III) up to 1.9 mm/s off, most of all where the measured one is near zero."}, "notes": ["Spin–orbit coupling is left out, which can move the gradients at and beside Au and Sb. In our tests it moved some heavy elements' by next to nothing, and Bi's in Bi₂Se₃ by over half."], "values": {"sites": {"Au": {"isomer_shift_mm_per_s": null, "quadrupole_splitting_mm_per_s": -0.07, "Vzz_1e21_V_per_m2": -0.66, "asymmetry": 0, "Vzz_axis": "along c"}}}, "structure": {"origin_choice": 2, "cell": {"a": 4.354, "c": 10.23}, "sites": [["Y", "2c", 0.25, 0.25, 0.2563], ["Au", "2a", 0.75, 0.25, 0], ["Sb", "2b", 0.75, 0.25, 0.5], ["Sb", "2c", 0.25, 0.25, 0.8176]], "relaxed_in": "r²SCAN", "starting_structure": "a calculated one from the Alexandria database"}, "ground_state": {"method": "r²SCAN", "program": "dft", "energy_above_hull_meV_per_atom": 65, "magnetic_order": "none"}, "notes_on_the_results": {"notes": ["The parameters are for atoms at rest. Velocities are for the γ ray of 77.3 keV. The splitting has the sign of eQVzz, for the ground level's tabulated quadrupole moment Q of +547 mb (Stone, IAEA, INDC(NDS)-0833, 2021).", "At Au the isomer shift comes out as +0.22 mm/s.", "By Löwdin's projections in the DFT code, Au's d orbitals hold 9.71 electrons, and dxy + dx²−y² − (dxz + dyz)/2 − dz² is +0.04, with z along the axis of Vzz. These counts move charge from anions to cations, so they compare only between sites with like neighbours, and to about 0.03 electron. A positive imbalance makes Vzz more positive, but uneven p orbitals, which aren't counted, often outweigh it.", "The isomer shift is against a source in Pt, from the density at the nucleus by a straight line that is fitted to the measured shifts of 12 sites. It misses those by nearly a fifth of their range, so the shift isn't given as a value."]}, "run_times": {"this_property": ["r²SCAN single point with electric field gradients (8 atoms, 2,028 k-points): 2.7 min on 4 vCPUs (Intel Xeon).", "r²SCAN single point with electric field gradients on a coarser k-mesh as a check (8 atoms, 968 k-points): 61 s on 4 vCPUs (Intel Xeon).", "r²SCAN single point (8 atoms, 432 k-points): 23 s on 4 vCPUs (Intel Xeon).", "Together these used 16 vCPU-minutes."]}}